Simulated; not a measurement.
{"reaction": "GeCl4 + NH3 → GeCl3(NH2) + HCl", "what": "Exchange of Cl in germanium tetrachloride with NH3, in the gas", "ligands": {"NH2": "amido"}, "about": "Each species is calculated as one uncharged molecule in vacuum, in its lowest form found, whatever its form in a real solid, liquid or vapour. Molecules are chosen to fill series, and some have never been made.", "series": ["Exchange of Cl in MCl4 with NH3, in the gas", "Exchange of X in GeX4 with NH3, in the gas", "Exchange of Cl in GeCl4 with a co-reactant, in the gas"], "method": {"program": "Our DFT code, in Gaussian basis sets, with all electrons and scalar relativity (X2C).", "structures": "Shapes, conformers and spins were searched with the learned potential OrbMol-v2. The lowest few of each spin were then relaxed in PBE0-D3(BJ), which also gave the harmonic vibrations. That used x2c-TZVPPall on C and H, and the energies' basis on other atoms.", "energies": "Single points on those structures, each with a search for lower electronic states, in x2c-TZVPPall (quadruple zeta from K on) with added diffuse functions, and with no counterpoise correction. Open shells are unrestricted, and so is a singlet where that lowers it. Each species has the spin that is lowest in ωB97M-V, which is the main method. ωB97M(2) is a double hybrid.", "CCSD(T)": "On restricted Hartree–Fock orbitals, in x2c-TZVPPall, plus MP2's change on going to x2c-QZVPPall with added diffuse functions. Hf to Hg instead have cc-pwCVTZ-PP and cc-pwCVQZ-PP, with core potentials. The valence is correlated, with any shells just under it, and the rest is frozen. It isn't extrapolated to a complete basis.", "ωB97M-V in PySCF": "A repeat in a second code, PySCF, on the same structures, in def2-TZVPPD, which has core potentials beyond Kr and otherwise no relativity.", "thermal_terms": "An ideal gas at 1 bar, of rigid rotors with PBE0-D3(BJ)'s unscaled harmonic vibrations. The entropy of modes under about 100 cm⁻¹ is damped by Grimme's formula. Only one conformer counts, so entropies and free energies of floppy molecules are rough. All the methods share these terms, and the spin–orbit shift.", "charges_and_bond_orders": "Intrinsic charges and spin populations come from our DFT code's own form of intrinsic atomic orbitals, and bond orders are Wiberg–Mayer indices in similar orbitals.", "spin_orbit_coupling": "Only degenerate radicals' first-order lowering is counted, from their PBE0 orbitals, or for a free atom from our DFT code's built-in PBE atom."}, "check_against_measurements": "This reaction counts as unchecked, as the check had too few cases like it. On 30 measured exchange enthalpies (nearly all the mean, per ligand, of replacing all of a centre's halides, methyls or hydrides with HF or water), ωB97M-V is off by a mean of 5 kJ/mol (11%), and passes the marks that were set beforehand.", "check_of_the_search": "Of 139 random reactions that were searched again, with 2.5 times the effort and other random starts, 0 of 263 species and 2 of 32 saddles came out over 4 kJ/mol lower. The largest fall in a barrier was 41 kJ/mol (13%). The reaction enthalpies moved by a mean of 0.1 kJ/mol (0.04%). That leaves out 1 whose repeat hadn't ended.", "products_less_reactants": {"enthalpy_at_298_K_kJ_per_mol": {"ωB97M-V": 36.5, "PBE0-D3(BJ)": 38.6, "r²SCAN-D4": 38.1, "ωB97M(2)": 35.5, "CCSD(T)": 33.1, "ωB97M-V in PySCF": 36.5}, "agreement": "The 6 values agree on its sign. They span 6 kJ/mol, or 15% of ωB97M-V's.", "its_parts_kJ_per_mol": {"ωB97M-V electronic energy": 44.5, "spin–orbit shift": 0.0, "PBE0-D3(BJ) zero-point energy": -8.2, "heating to 298 K": 0.2}, "PBE0-D3(BJ)_entropy_at_298_K_J_per_mol_K": 20, "ωB97M-V_Gibbs_energy_at_1_bar_kJ_per_mol": {"298 K": 31, "500 K": 27, "700 K": 22}, "D3(BJ)_dispersion's_part_of_PBE0's_value_kJ_per_mol": 0.3}, "barrier": {"path": "One step, in the reactant's spin, in which one molecule of the co-reactant binds to the centre, and passes a hydrogen to the leaving ligand's donor atom. No other mechanism was searched, and one may be faster. Any complex of the two reactants isn't calculated here. Where a Lewis acid meets a base such as NH3 or H2O, the barrier from their complex can be higher by 100 kJ/mol or more.", "search": "It's the lowest found in 16 tries with the learned potential OrbMol-v2, refined in PBE0-D3(BJ). It was followed downhill to both sides in PBE0-D3(BJ) too.", "check_against_measurements": "This kind of step is unchecked, as the check had no such case. A check on 9 measured activation energies (of β-hydride elimination from alkyls of B, Al and Ga, and of the decay of SiH4, Si2H6 and GeH4) missed its marks, as only 5 gave a saddle in PBE0. With ωB97M-V added for such saddles, 9 of the same cases give one, and ωB97M-V is off by a mean of 10 kJ/mol (6.3%), and most on Si2H6, whose saddle lies under its products. Its changes between like molecules are 83% off, and too few are clear for a verdict.", "from_the_separate_reactants_to_the_saddle_without_tunnelling": {"enthalpy_at_298_K_kJ_per_mol": {"ωB97M-V": 67.8, "PBE0-D3(BJ)": 58.5, "r²SCAN-D4": 57.7, "ωB97M(2)": 70.9, "CCSD(T)": 72.1, "ωB97M-V in PySCF": 66.4}, "agreement": "The 6 values agree on its sign. They span 14 kJ/mol, or 21% of ωB97M-V's.", "its_parts_kJ_per_mol": {"ωB97M-V electronic energy": 70.6, "spin–orbit shift": 0.0, "PBE0-D3(BJ) zero-point energy": 2.7, "heating to 298 K": -5.5}, "PBE0-D3(BJ)_entropy_at_298_K_J_per_mol_K": -141, "ωB97M-V_Gibbs_energy_at_1_bar_kJ_per_mol": {"298 K": 110, "500 K": 139, "700 K": 169}, "D3(BJ)_dispersion's_part_of_PBE0's_value_kJ_per_mol": -10.3}, "saddle_in_PBE0-D3(BJ)": {"imaginary_wavenumber_cm⁻¹": 175, "breaking": [{"bond": "N–H", "length_Å": 1.144, "order": 0.56}, {"bond": "Ge–Cl", "length_Å": 3.019, "order": 0.14}], "forming": [{"bond": "Cl–H", "length_Å": 1.705, "order": 0.33}, {"bond": "Ge–N", "length_Å": 1.914, "order": 0.66}], "moving_hydrogen's_intrinsic_charge_e": 0.3, "centre's_intrinsic_charge_e": 1.12, "atoms_Å": "Ge 0.000 0.000 0.000; Cl -1.092 1.619 -0.762; Cl -0.736 -1.058 1.653; Cl 1.859 0.848 0.666; Cl -2.044 -1.632 -1.508; N 0.665 -1.153 -1.376; H -0.350 -1.574 -1.693; H 1.135 -0.629 -2.108; H 1.299 -1.853 -1.004"}}, "rates": {"method": "Transition-state theory for this one path, with no tunnelling or recrossing, for a free precursor molecule in 100 Pa of the co-reactant. It's capped where the step or its reverse would outrun the collisions of hard spheres 5 Å across. Where the two bind by over about 90 kJ/mol, most of the precursor can be held as their complex, and reacts more slowly than this. It's the forward rate alone, in the high-pressure limit, so a small molecule at a reactor's pressure can be far slower, and a surface far faster. The rates aren't checked against measurements, and an error of 10 kJ/mol changes one 8-fold at 300 °C. The methods share their entropies, whose error can be tenfold too, and isn't in the spread.", "200 °C": {"log10_of_the_rate_per_s": {"ωB97M-V": -5.0, "PBE0-D3(BJ)": -3.9, "r²SCAN-D4": -3.8, "ωB97M(2)": -5.3, "CCSD(T)": -5.4}, "spread_across_methods_in_powers_of_ten": 1.6, "in_ωB97M-V": {"set_by": "the saddle", "ΔH_kJ_per_mol": 67, "log10_of_the_prefactor_of_exp(−ΔH/RT)_per_s": 2.5}}, "300 °C": {"log10_of_the_rate_per_s": {"ωB97M-V": -3.6, "PBE0-D3(BJ)": -2.8, "r²SCAN-D4": -2.7, "ωB97M(2)": -3.9, "CCSD(T)": -4.0}, "spread_across_methods_in_powers_of_ten": 1.3, "in_ωB97M-V": {"set_by": "the saddle", "ΔH_kJ_per_mol": 67, "log10_of_the_prefactor_of_exp(−ΔH/RT)_per_s": 2.5}}, "400 °C": {"log10_of_the_rate_per_s": {"ωB97M-V": -2.7, "PBE0-D3(BJ)": -1.9, "r²SCAN-D4": -1.9, "ωB97M(2)": -2.9, "CCSD(T)": -3.0}, "spread_across_methods_in_powers_of_ten": 1.1, "in_ωB97M-V": {"set_by": "the saddle", "ΔH_kJ_per_mol": 68, "log10_of_the_prefactor_of_exp(−ΔH/RT)_per_s": 2.6}}}, "species": [{"species": "GeCl4", "name": "germanium tetrachloride", "formula": "Cl4Ge", "spin": "singlet", "starts_relaxed": {"by the learned potential": 16, "by DFT, until clearly higher": 3}, "in_PBE0-D3(BJ)": {"bonds_to_the_centre": [{"ligand": "Cl", "count": 4, "distances_Å": {"Ge–Cl": 2.113}, "bond_order": 0.9, "relaxed_force_constant_N_per_m": 276, "ligand's_intrinsic_charge_e": -0.26}], "angles_degrees": {"Cl–Ge–Cl": [109, 110]}, "centre's_charge_e": {"intrinsic": 1.03, "Bader": 1.99}, "dipole_moment_D": 0.0, "highest_filled_level_eV": -9.67, "orbital_gap_eV": 7.15, "zero_point_energy_kJ_per_mol": 15.0, "entropy_at_298_K_J_per_mol_K": 348, "strongest_harmonic_infrared_bands_[cm⁻¹,km/mol]": [[167, 23], [456, 248]], "atoms_Å": "Ge 0.000 0.000 0.000; Cl -0.201 1.581 -1.387; Cl -1.105 0.449 1.744; Cl 2.038 -0.244 0.501; Cl -0.732 -1.786 -0.858"}}, {"species": "NH3", "name": "ammonia", "formula": "H3N", "smiles": "N", "spin": "singlet"}, {"species": "GeCl3(NH2)", "name": "aminotrichlorogermane", "formula": "H2Cl3GeN", "spin": "singlet", "starts_relaxed": {"by the learned potential": 24, "by DFT, until clearly higher": 4}, "in_PBE0-D3(BJ)": {"bonds_to_the_centre": [{"ligand": "Cl", "count": 1, "distances_Å": {"Ge–Cl": 2.138}, "bond_order": 0.84, "relaxed_force_constant_N_per_m": 249, "ligand's_intrinsic_charge_e": -0.31}, {"ligand": "Cl", "count": 2, "distances_Å": {"Ge–Cl": 2.12}, "bond_order": 0.89, "relaxed_force_constant_N_per_m": 270, "ligand's_intrinsic_charge_e": -0.28}, {"ligand": "NH2", "count": 1, "distances_Å": {"Ge–N": 1.799}, "bond_order": 0.92, "relaxed_force_constant_N_per_m": 350, "ligand's_intrinsic_charge_e": -0.27}], "angles_degrees": {"Cl–Ge–Cl": [107, 111], "Cl–Ge–N": [108, 115]}, "centre's_charge_e": {"intrinsic": 1.14, "Bader": 2.05}, "dipole_moment_D": 2.3, "highest_filled_level_eV": -8.66, "orbital_gap_eV": 7.01, "zero_point_energy_kJ_per_mol": 79.5, "entropy_at_298_K_J_per_mol_K": 373, "strongest_harmonic_infrared_bands_[cm⁻¹,km/mol]": [[434, 72], [451, 86], [574, 190], [3555, 37], [3656, 36]], "atoms_Å": "Ge 0.000 0.000 0.000; Cl -0.791 1.861 -0.691; Cl 0.526 0.261 2.037; Cl 1.718 -0.424 -1.166; N -1.116 -1.406 -0.116; H -1.947 -1.304 0.452; H -1.380 -1.628 -1.067"}}, {"species": "HCl", "name": "hydrogen chloride", "formula": "HCl", "smiles": "Cl", "spin": "singlet"}], "run_times": ["search over shapes, conformers and spins, with the learned potential OrbMol-v2, 4 runs (2 to 7 atoms): 9 to 31 s each on 4 vCPUs (AMD EPYC).", "PBE0-D3(BJ) relaxations and vibrations, in our DFT code, 4 runs (2 to 7 atoms): 4 to 306 s each on 4 vCPUs (AMD EPYC).", "single points in four functionals, with PBE0's charges and bond orders, in our DFT code, 5 runs (2 to 9 atoms): 8 to 94 s each on 4 vCPUs (AMD EPYC).", "CCSD(T) in a triple-zeta basis, and MP2 in a quadruple-zeta one, in our DFT code, 2 runs (5 to 7 atoms): 21 to 36 s each on 8 vCPUs (AMD EPYC).", "CCSD(T) in a triple-zeta basis, and MP2 in a quadruple-zeta one, in our DFT code, 2 runs (2 to 4 atoms): 3 s each on 4 vCPUs (AMD EPYC).", "search for the saddle point, with the learned potential OrbMol-v2 (9 atoms): 61 s on 4 vCPUs (Intel Xeon).", "PBE0-D3(BJ) saddle search and vibrations, in our DFT code (9 atoms): 575 s on 4 vCPUs (AMD EPYC).", "CCSD(T) in a triple-zeta basis, and MP2 in a quadruple-zeta one, in our DFT code (9 atoms): 68 s on 16 vCPUs (AMD EPYC)."]}